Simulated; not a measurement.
{"property": "capture of carriers at a defect's level", "host": "wurtzite GaN", "formula": "GaN", "space_group": "P6_3mc", "defect": "Li on a site of Ga next to Mn on a site of Ga", "symbol": "Li_Ga–Mn_Ga", "level": "(0/-1)", "series": ["Capture at the levels of Li_Ga–Mn_Ga in wurtzite GaN", "Capture at the (0/-1) level of Li_Ga in wurtzite GaN, alone and with a neighbouring defect", "Capture at the (0/-1) level of Mn_Ga in wurtzite GaN, alone and with a neighbouring defect"], "method": "Every value is calculated by DFT, and not measured, in our plane-wave PAW DFT code. Each is under its method's name: the screened hybrid HSE06; DD-r²SCAN, which is r²SCAN with a share of 1/ε∞ = 0.184 of unscreened exact exchange; the middle-range hybrid HISS; or plain r²SCAN, whose gap is too narrow. The cell has 156 sites, on r²SCAN's lattice, with one mean-value k-point and smooth cutoffs centred on 480 eV (HSE06 and HISS) and 510 eV (DD-r²SCAN and r²SCAN). Each charge's start came from a search of many sites, shapes and spins in r²SCAN and HSE06, on an earlier build. HSE06 relaxed those starts. To find two states that a downhill path joins, one charge's structure is then given the other charge and relaxed. Each method relaxed both states at those spins, and followed each along the line through the minima, with closed shells kept unpolarised. Lower electronic states were searched for at both minima's structures, and not at the other points. The points take a looser SCF tolerance than the default, which moved a test's energy by under 0.2 meV. Where the carrier leaves its orbital on the defect, the difference of the two curves is extended as a straight line. Levels have Kumagai and Oba's correction (Phys. Rev. B 89, 195205), and count from that method's own band edges. The ions beyond the cell are added, as a second vibration that a point charge displaces, to the relaxation energies, Huang–Rhys factors, light, barriers and cross-sections. Cross-sections follow Alkauskas, Yan and Van de Walle (Phys. Rev. B 90, 075202), on each method's anharmonic curves. All take HSE06's electron–phonon coupling with the bands within 26 meV of the edge, uncorrected for the cell's charge, and a point charge's Sommerfeld factor at HSE06's harmonic mean mass. That analysis is by our own code. There is no spin–orbit coupling, dispersion term, vibrational entropy or narrowing of the gap by vibrations.", "lab_check": {"result": "This kind missed most of the marks that were set before it was compared with measurements. Only its levels passed. The figures are HSE06's, mostly for Si, Ge and GaN, and no gate oxide or silicon nitride was checked.", "levels": "Passed in HSE06 and DD-r²SCAN, and missed in the other two. 55 of 57 were found, and missed by 0.13 eV on average (10% of the gap), and by up to 0.67. DD-r²SCAN's missed by 0.13, HISS's by 0.18 and r²SCAN's by 0.28. Differences within a host missed by 0.14 eV, which is 90% of their mean size, though those over 0.2 eV had the right sign in 93% of pairs. The only three in oxides (Ga₂O₃ and ZnO) were all about 0.4 eV too shallow (34 to 71% of their depth). HSE06's gaps of GaN and AlN are 8% too narrow, and the other hybrids' 5 to 16% too wide. Oxides' gaps may be further off.", "relaxation_energies": "Missed. 20 were too large by 0.17 eV on average (53% of the measured mean), as an offset and not a factor, and the other hybrids' were larger still. In GaN about 0.07 eV of that comes from how the measured ones are defined. Changes within a host were good to 28%, and those over 0.1 eV had the right sign in 96% of pairs. Ten phonon energies were 37% too low, largely as they leave out the ions beyond the cell.", "light": "Missed. All 16 energies were too low, by 0.45 eV on average (17%; DD-r²SCAN's missed by 12% and HISS's by 11%) and by up to 1.3 in ZnO, though changes over 0.2 eV within a host all had the right sign. Ten widths in GaN were within 11% on average, but their order was unreliable.", "cross_sections": "Missed badly. 30 of 44 got a value. The 16 that release under three times their relaxation energy were off by a median factor of 10, and by up to 10⁵. The other 14 were off by a median factor of about 6,000, and by up to 10¹⁰ or more, nearly all too low, as were all 7 at attractive centres.", "barriers": "Missed. The cross-sections' own had a value for only 11, which missed by 0.02 eV on average, or as much as their size. Of the 16 classical barriers on the curves, 8 were under 0.1 eV, and the rest were 0.12 to 2.3 eV. So a high barrier or a small cross-section here doesn't show that the real capture is slow."}, "known_error": "A random sample, of 69 levels of 25 defects, was repeated in HSE06 in a cell about twice as large, at one k-point. In gaps over 2 eV the levels moved by 0.3% of the gap on average, the relaxation energies by 1.5% of their mean and the barriers by 5% of theirs. In narrower gaps those were 1.3%, 7% and 27%, the last mostly in a few cases. Cross-sections typically moved under twofold, but at worst by over 10⁵ (in Ge). By the later, fuller set of those repeats, about one in nine distances between the minima, and one in seven Huang–Rhys factors, moved by 10% or more. Searching 26 crossings in all coordinates changed their barriers by about 20% of their mean, and lowered 5 by over 0.1 eV. In a small cell, VASP's HSE06 repeated 172 sums of the two relaxation energies to 0.3% of their mean in the wider gaps, and to 0.5% in the narrower. In one more it ended in another electronic state, and was 55% higher. A barrier that rests on an extended curve is rough. Searching 61 defects again, with three times the random moves, found a lower state at 7 of their 183 stable charges (4%).", "definitions": "Q is the mass-weighted distance along the straight line from the higher charge's minimum (x = 0) to the lower's (x = 1). A charge's relaxation energy is its energy at the other's structure above its own minimum. Its phonon energy is from the cell's curvature along Q about that minimum, and its Huang–Rhys factor counts the phonons in its relaxation. A barrier on the curves is the least classical energy at which the two states meet, with the carrier at its band's edge. Tunnelling or a crossing off the line can make a real activation energy far lower, and a repulsive centre's field adds to it. Marcus's is (released − λ)²/4λ, for the mean relaxation energy λ, where the two are within twofold. A capture is inverted if it releases more than the final charge's relaxation energy. Light's energies are vertical ones, between the level and that band's edge. They're given where they lie in the gap and both charges keep the carrier on the defect, and don't show that it glows. A width is at half height, for a Gaussian. It takes one vibration along the line for all those in the cell, and so is narrower than they would give wherever soft and stiff ones both take part. A cross-section is for direct capture by many phonons alone, into one final structure, and is the coefficient over √(3kT/m), with the density-of-states mass. It leaves out capture through excited or hydrogen-like states, other vibrations, Auger capture and light, so a real one can be far larger. The carrier is taken to be in its band, though many oxides trap holes by themselves. A host's atom between the sites, with an empty site beside it, has sometimes just swung aside by about 1 Å, with its bonds whole. A small v is a vacancy.", "band_gap_eV": {"HSE06": 3.21, "DD-r²SCAN": 3.69, "HISS": 4.06, "r²SCAN": 2.36}, "level_above_valence_band_eV": {"HSE06": 1.25, "DD-r²SCAN": 1.4, "HISS": 1.23, "r²SCAN": 1.19}, "distance_between_the_minima_u½Å": {"HSE06": 1.29, "DD-r²SCAN": 1.3, "HISS": 1.34, "r²SCAN": 1.22}, "longest_move_of_an_atom_Å": {"HSE06": 0.12, "DD-r²SCAN": 0.12, "HISS": 0.13, "r²SCAN": 0.12}, "part_of_each_relaxation_energy_from_ions_beyond_the_cell_eV": 0.14, "states": [{"charge": 0, "net_spin_μB": 2, "structure_in_HSE06": "One Li lies on a 4-fold site of Ga, with 4 N at 1.98 to 2.28 Å. One Mn lies on a 4-fold site of Ga, with 4 N at 1.70 to 1.84 Å. Those two atoms are 3.24 Å apart.", "relaxation_energy_eV": {"HSE06": 0.65, "DD-r²SCAN": 0.64, "HISS": 0.66, "r²SCAN": 0.58}, "phonon_energy_meV": {"HSE06": 54, "DD-r²SCAN": 54, "HISS": 54, "r²SCAN": 53}, "Huang_Rhys_factor": {"HSE06": 11.0, "DD-r²SCAN": 11.0, "HISS": 11.0, "r²SCAN": 9.9}}, {"charge": -1, "net_spin_μB": 3, "structure_in_HSE06": "One Li lies on a 4-fold site of Ga, with 4 N at 2.00 to 2.25 Å. One Mn lies on a 4-fold site of Ga, with 4 N at 1.75 to 1.97 Å. Those two atoms are 3.19 Å apart.", "relaxation_energy_eV": {"HSE06": 0.76, "DD-r²SCAN": 0.76, "HISS": 0.83, "r²SCAN": 0.65}, "phonon_energy_meV": {"HSE06": 54, "DD-r²SCAN": 53, "HISS": 54, "r²SCAN": 52}, "Huang_Rhys_factor": {"HSE06": 13.0, "DD-r²SCAN": 13.0, "HISS": 14.0, "r²SCAN": 11.0}}], "electron_capture": {"reaction": "Li_Ga–Mn_Ga(0) + e⁻ → Li_Ga–Mn_Ga(-1)", "centre": "neutral", "energy_released_eV": {"HSE06": 1.96, "DD-r²SCAN": 2.29, "HISS": 2.83, "r²SCAN": 1.18}, "barrier_rests_on_an_extended_curve_in": "HSE06, DD-r²SCAN and HISS", "Marcus's_barrier_eV": {"HSE06": 0.56, "DD-r²SCAN": 0.9, "HISS": 1.45, "r²SCAN": 0.13}, "emitted_light_eV": {"HSE06": 1.21, "DD-r²SCAN": 1.53, "HISS": 2.0, "r²SCAN": 0.53}, "its_width_at_0_K_eV": {"HSE06": 0.53, "DD-r²SCAN": 0.53, "HISS": 0.56}, "absorbed_light_that_frees_the_carrier_eV": {"HSE06": 2.62, "DD-r²SCAN": 2.93, "HISS": 3.49, "r²SCAN": 1.76}, "doubts_on_the_cross_section": "The coupling along the line is very weak, as it is where symmetry forbids it, so other vibrations, or a band just past the edge, may carry the capture. With the coupling at Li_Ga–Mn_Ga(0) instead, HSE06 gives 7.1e-23 cm².", "direct_multiphonon_cross_section_at_300_K_cm²": {"HSE06": 7.3e-22, "DD-r²SCAN": 1.2e-23, "HISS": "under 1e-24", "r²SCAN": 3.4e-19}, "in_HSE06": {"coupling_eV_per_u½Å": 0.0012, "coupling_taken_at": "Li_Ga–Mn_Ga(-1)", "Sommerfeld_factor_at_300_K": 1.0, "coefficient_at_300_K_cm³_per_s": 1.9e-14, "cross_section_cm²": {"150 K": 4.1e-22, "450 K": 1.9e-21}, "its_activation_energy_near_300_K_eV": 0.05}}, "hole_capture": {"reaction": "Li_Ga–Mn_Ga(-1) + h⁺ → Li_Ga–Mn_Ga(0)", "centre": "attractive", "energy_released_eV": {"HSE06": 1.25, "DD-r²SCAN": 1.4, "HISS": 1.23, "r²SCAN": 1.19}, "barrier_rests_on_an_extended_curve_in": "DD-r²SCAN", "Marcus's_barrier_eV": {"HSE06": 0.1, "DD-r²SCAN": 0.17, "HISS": 0.08, "r²SCAN": 0.13}, "emitted_light_eV": {"HSE06": 0.6, "DD-r²SCAN": 0.76, "HISS": 0.57, "r²SCAN": 0.6}, "its_width_at_0_K_eV": {"HSE06": 0.43, "DD-r²SCAN": 0.42, "HISS": 0.42, "r²SCAN": 0.42}, "absorbed_light_that_frees_the_carrier_eV": {"HSE06": 2.01, "DD-r²SCAN": 2.16, "HISS": 2.06, "r²SCAN": 1.84}, "doubts_on_the_cross_section": "An attractive centre often captures much faster through its hydrogen-like states.", "direct_multiphonon_cross_section_at_300_K_cm²": {"HSE06": 8.9e-15, "DD-r²SCAN": 8.9e-16, "HISS": 1.2e-14, "r²SCAN": 5.9e-15}, "its_range_among_the_hybrids_in_decades": 1.1, "in_HSE06": {"coupling_eV_per_u½Å": 0.064, "coupling_taken_at": "Li_Ga–Mn_Ga(0)", "Sommerfeld_factor_at_300_K": 12.0, "coefficient_at_300_K_cm³_per_s": 8.9e-08, "cross_section_cm²": {"150 K": 1.2e-14, "450 K": 9.7e-15}, "its_activation_energy_near_300_K_eV": 0.0}}, "agreement_between_methods": {"the_level_lies": {"in the gap's lower half": "HSE06, DD-r²SCAN and HISS", "in the gap's upper half": "r²SCAN"}, "the_lower_barrier_on_the_curves_is": {"the hole's": "HSE06, DD-r²SCAN and HISS", "the electron's": "r²SCAN"}, "the_electron's_capture_is": {"inverted": "HSE06, DD-r²SCAN, HISS and r²SCAN"}, "the_hole's_capture_is": {"inverted": "HSE06, DD-r²SCAN, HISS and r²SCAN"}, "range_of_λ_among_the_hybrids_as_percent_of_its_mean": 6}, "atoms_in_HSE06": {"orbital_that_takes_the_carrier": "By Löwdin's projections at x = 0.5 and one k-point, which can make like atoms differ, it has 40% on Mn1 (mostly d), 18% on N4 (mostly p) and 18% on N3 (mostly p), and 2% on the half of the atoms that is furthest from the defect.", "bonds_and_near_distances_that_change_most_Å_from_0_to_-1": ["N4–Mn1 1.840 → 1.968", "N3–Mn1 1.840 → 1.965", "Ga2–N4 2.030 → 1.941", "N3–Ga1 2.031 → 1.942", "N4–Ga3 2.012 → 1.959", "Ga4–N3 2.021 → 1.970"], "columns": "atom | place at x = 0, in Å from the defect's middle | move to x = 1, in Å | moments at x = 0 and 1, in μB | Bader charges likewise", "nearest_atoms": ["Li1 | 0.84 0.49 1.30 | -0.03 -0.02 -0.01 | 0.00 0.00 | 0.87 0.87", "Mn1 | -0.84 -0.49 -1.30 | 0.02 0.01 0.02 | 2.03 2.94 | 1.69 1.64", "N1 | -0.97 -0.56 0.40 | -0.03 -0.02 0.06 | -0.04 -0.12 | -1.35 -1.43", "N2 | 0.65 0.38 -1.90 | 0.06 0.03 -0.02 | -0.03 -0.04 | -1.50 -1.56", "N3 | -2.35 0.37 -1.92 | -0.07 0.10 -0.01 | -0.02 0.05 | -1.51 -1.65", "N4 | -0.85 -2.22 -1.92 | 0.04 -0.12 0.00 | -0.02 0.05 | -1.51 -1.65", "N5 | 0.75 2.35 0.63 | 0.00 0.00 -0.01 | 0.00 0.00 | -1.73 -1.73", "N6 | 2.41 -0.53 0.63 | 0.00 0.00 -0.01 | 0.00 0.00 | -1.73 -1.73", "N7 | 0.75 0.43 3.30 | -0.01 0.00 0.00 | 0.00 0.00 | -1.73 -1.73", "Ga1 | -2.41 2.30 -1.29 | -0.03 0.00 -0.01 | 0.01 0.02 | 1.68 1.69", "Ga2 | 0.79 -3.24 -1.29 | -0.01 -0.02 -0.01 | 0.01 0.02 | 1.68 1.69", "Ga3 | -2.46 -3.24 -1.29 | 0.04 0.00 -0.01 | 0.01 0.01 | 1.69 1.68", "Ga4 | -2.42 0.42 -3.94 | -0.01 0.02 0.04 | 0.01 0.01 | 1.69 1.68"]}, "curves_in_HSE06": {"columns": "x | Q in u½Å | the cell's energy in eV above its own minimum, of Li_Ga–Mn_Ga(0) | of Li_Ga–Mn_Ga(-1). Brackets mark a point that the curve leaves out, as one charge's electrons are changing their state there or before it, and a dash one that wasn't obtained.", "points": ["-1.86 | -2.41 | 2.627 | –", "-1.41 | -1.82 | 1.423 | –", "-0.96 | -1.24 | 0.622 | (2.395)", "-0.50 | -0.64 | 0.158 | 1.428", "0.00 | 0.00 | 0.000 | 0.615", "0.25 | 0.32 | 0.036 | 0.340", "0.50 | 0.65 | 0.138 | 0.148", "0.75 | 0.97 | 0.299 | 0.036", "1.00 | 1.29 | 0.511 | 0.000", "1.49 | 1.92 | 1.036 | 0.132", "2.05 | 2.65 | (1.537) | 0.586", "2.64 | 3.41 | – | 1.385", "3.28 | 4.24 | – | 2.568"]}, "host_crystal": {"primitive_cell_Å": ["3.1839 0.0000 0.0000", "-1.5920 2.7574 0.0000", "0.0000 0.0000 5.1846"], "supercell_matrix": [[3, -1, 1], [-2, -3, 2], [1, -2, -2]], "nearest_image_Å": 12.6, "means_over_directions_in_r²SCAN": {"optical_permittivity": 5.43, "static_permittivity": 9.95, "mean_longitudinal_optical_phonon_meV": 91}, "masses_of_one_band_and_valley_in_HSE06": {"electron": {"density_of_states": 0.2, "harmonic_mean": 0.2}, "hole": {"density_of_states": 1.4, "harmonic_mean": 0.51}}}, "run_times": ["HSE06 relaxation and search for lower electronic states in our DFT code, 3 runs (156 atoms): 29 to 41 s each on one H100.", "HSE06 in our DFT code: both charges' relaxations, the points of both curves, and the searches for lower electronic states (156 atoms): 291 s on one H100.", "HSE06 relaxation of the perfect supercell, and band edges in the primitive cell, in our DFT code (156 atoms): 19 s on one H200.", "HSE06 electron–phonon couplings with the band edges in our DFT code (156 atoms): 172 s on one H100.", "DD-r²SCAN in our DFT code: both charges' relaxations, the points of both curves, and the searches for lower electronic states (156 atoms): 298 s on one H100.", "DD-r²SCAN relaxation of the perfect supercell, and band edges in the primitive cell, in our DFT code (156 atoms): 17 s on one H200.", "HISS in our DFT code: both charges' relaxations, the points of both curves, and the searches for lower electronic states (156 atoms): 357 s on one H100.", "HISS relaxation of the perfect supercell, and band edges in the primitive cell, in our DFT code (156 atoms): 28 s on one H200.", "r²SCAN in our DFT code: both charges' relaxations, the points of both curves, and the searches for lower electronic states (156 atoms): 1,032 s on 32 vCPUs (Intel Xeon 6975P-C).", "r²SCAN relaxation of the perfect supercell, and band edges in the primitive cell, in our DFT code (156 atoms): 12 s on one H200."]}